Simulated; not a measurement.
{"formula": "TlCuMnCl6", "space_group": "C2", "property": "orbital make-up of the electronic states", "method": {"name": "r²SCAN+U+rVV10 (U = 3 eV on Cu and 1.7 eV on Mn), with Löwdin's projections of the states", "program": "our DFT code", "known_error": "In our tests on eleven compounds of Cr to Ni, VASP's U, which acts on other orbitals than our DFT code's, gave the d states 1 to 9 points more of the valence edge, in one made the lowest empty state another band's, and moved the d states' centre up by up to 0.4 eV and the anion's p down by up to 0.6 in the five where those were compared, while another choice of orbitals often changes a share by 10 to 60% of itself."}, "notes": ["Our DFT code projects the states on free atoms' orbitals, made orthogonal by Löwdin's method, and our own script averages over energy, so counts and shares are approximate.", "A shell's centre is the mean energy of the middle 80% of its filled states, over all its element's atoms, and its marks are the means around their 10% and 90% points. Its count includes its share of the bonds, so a formally empty shell has one too.", "Energies are from the valence-band top, and states are counted down to −12 eV, or −17 for Tl 6s, Tl 6p and Cl 3p. A shell may have gaps between its marks, so its centre is a mean and needn't be a level. Weight in a distant band can pull a mark far out, and the centre too.", "The U lowers the filled states of the shell that it acts on and raises the empty ones, so these figures depend on its size.", "The shares of the highest filled and the lowest empty state are means over any states that are degenerate with them. Those within 0.3 eV can differ, since a flatter band nearby can outweigh that state.", "The rest of the states lies in shells that aren't named, such as most elements' outer s, or in no orbital, as between the atoms. Most metals' empty p shells aren't projected on, so their neighbours' counts and shares take in part of that weight.", "These states are calculated without spin–orbit coupling, which would split Tl 6p.", "The remaining notes are on the crystal's structure and ground state.", "In our tests on five chlorides and bromides, the gap in r²SCAN with a U was up to 1.5 eV too narrow.", "r²SCAN+U+rVV10 can choose the wrong magnetic order, or give one to a crystal that really has none.", "Where Cu is beyond divalent, the gap and the moments can be false: r²SCAN with a U gave both to LaCuO₃, whose films are paramagnetic metals (Wang et al., arXiv:2504.07369, 2025)."], "caution": "The crystal's structure or ground state is in some doubt; see the notes after the results.", "structure": {"cell": {"a": 6.69, "b": 10.34, "c": 6.849, "beta": 94.88}, "sites": [["Tl", "2a", 0, 0, 0], ["Cu", "2b", 0, 0.6822, 0.5], ["Mn", "2b", 0, 0.3433, 0.5], ["Cl", "4c", 0.1163, 0.5137, 0.7048], ["Cl", "4c", 0.1592, 0.1974, 0.7101], ["Cl", "4c", 0.1761, 0.8289, 0.6911]], "relaxed_in": "r²SCAN+U+rVV10 (U = 3 eV on Cu and 1.7 eV on Mn)", "starting_structure": "a calculated one from the Alexandria database"}, "values": {"filled_shells": {"Tl 6s": {"electrons_per_atom": 1.9, "centre_eV": -3.08, "lower_mark_eV": -5.3, "upper_mark_eV": -0.4}, "Tl 6p": {"electrons_per_atom": 0.7, "centre_eV": null, "lower_mark_eV": null, "upper_mark_eV": -1.4}, "Cu 3d": {"electrons_per_atom": 9.3, "centre_eV": -3.82, "lower_mark_eV": -5.4, "upper_mark_eV": -1.9}, "Mn 3d": {"electrons_per_atom": 5.1, "centre_eV": -3.98, "lower_mark_eV": -5.1, "upper_mark_eV": -1.7}, "Cl 3p": {"electrons_per_atom": 5.5, "centre_eV": -2.52, "lower_mark_eV": -4.7, "upper_mark_eV": -1.0}}, "shares_within_0.3_eV_of_the_valence_band_top_percent": {"Cl 3p": 65, "Tl 6s": 20, "Mn 3d": 10, "Cu 3d": 3, "Tl 6p": 1, "the rest": 2}, "shares_within_0.3_eV_of_the_conduction_band_bottom_percent": {"Cl 3p": 58, "Mn 3d": 35, "Tl 6s": 3, "Tl 6p": 1, "the rest": 2}, "shares_of_the_highest_filled_state_percent": {"Cl 3p": 64, "Tl 6s": 24, "Mn 3d": 9, "Cu 3d": 1, "the rest": 1}, "shares_of_the_lowest_empty_state_percent": {"Cl 3p": 56, "Mn 3d": 39, "Tl 6p": 3, "the rest": 3}, "other_spins_edge_below_the_valence_band_top_eV": 0.21, "other_spins_edge_above_the_conduction_band_bottom_eV": 0.46, "top_and_bottom_have_opposite_spins": false}, "ground_state": {"method": "r²SCAN+U+rVV10", "program": "our DFT code", "energy_above_hull_meV_per_atom": 81, "magnetic_order": "ferromagnetic"}, "notes_on_the_results": {"notes": ["Part of Tl 6p lies far down, among the s bands, which pull its lower mark down to −15.1 eV, and can pull its centre too, which comes out at −5.84 eV, so neither is given as a value.", "The remaining notes are on the crystal's structure and ground state.", "The electrons with a U may settle in several states, and this is the lowest that a search found in this cell."]}, "run_times": {"this_property": ["Our DFT code, r²SCAN+U+rVV10 single point with density of states (9 atoms, 5×5×5 k-mesh, 800-point k-mesh for the density of states, spin-polarised): 1.9 min on 16 vCPUs (Intel Xeon)."]}}